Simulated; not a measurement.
{"formula": "BaAu2GeSe3S", "space_group": "P1", "property": "second-order optical susceptibility", "method": {"name": "r²SCAN perturbation theory to third order, for the electrons at low frequency with the ions held, on the structure from r²SCAN+rVV10", "program": "The DFT code, with our own scripts for the figures over directions", "known_error": "In our tests on CdTe, ZnGeP₂, GaAs and ZnO, whose gaps in r²SCAN are under 1.5 eV, the largest entries were 1.2, 1.2, 1.35 and 3.2 times those measured with infrared light (ZnO's by Zu et al., arXiv:2304.14532), and a smaller entry was far rougher."}, "notes": ["The response has local fields but no excitons, and keeps r²SCAN's own gap, which is about 0.8 eV on its k-mesh, though a mesh can miss the band edges.", "d is half of χ⁽²⁾, in Voigt's notation with x along a and y in the plane of a and b. Symmetry, and Kleinman's at low frequency, gives the entries that aren't listed, and all change sign in the inverted crystal.", "A powder's d is Kurtz and Perry's root mean square over orientations, which ignores phase matching. The largest d is a size, without its sign.", "The values leave out spin–orbit coupling."], "caution": "The crystal's structure or ground state is in some doubt; see the notes after the results.", "values": {"powder_d_pm_per_V": 24.3, "largest_d_with_pump_and_harmonic_polarised_alike_pm_per_V": 45.4, "light_polarised_for_that_d": "at θ = 86° from z and φ = −133° from x", "d_pm_per_V": {"d12": -27.6, "d13": 22.3, "d16": -13.6, "d32": 8.88, "d11": -6.59, "d23": -5.89, "d22": 3.35, "d33": -2.52, "d31": 1.65, "d14": -0.26}, "refractive_indices_for_light_polarised": {"at θ = 34° from z and φ = −90° from x": 2.497, "at θ = 57° from z and φ = 99° from x": 2.64, "at θ = 86° from z and φ = 6° from x": 2.837}, "miller_ratio_pm_per_V": 0.108}, "structure": {"cell": {"a": 6.605, "b": 6.539, "c": 6.601, "alpha": 77.55, "beta": 59.74, "gamma": 60.65}, "sites": [["Ba", "1a", 0, 0, 0], ["Au", "1a", 0.4775, 0.3375, 0.6877], ["Au", "1a", 0.5014, 0.6854, 0.3264], ["Ge", "1a", -0.0007, 0.5015, 0.5115], ["Se", "1a", 0.3769, 0.4917, 0.1614], ["Se", "1a", 0.6251, 0.849, 0.5204], ["Se", "1a", 0.9589, 0.1625, 0.5011], ["S", "1a", 0.0226, 0.508, 0.8376]], "relaxed_in": "r²SCAN+rVV10", "starting_structure": "a calculated one from the Open Quantum Materials Database"}, "ground_state": {"method": "r²SCAN+rVV10", "program": "dft", "energy_above_hull_meV_per_atom": 25, "magnetic_order": "none"}, "notes_on_the_results": {"notes": ["Miller's ratio is the powder's d over the cube of the mean linear susceptibility. The run bounds its own numerical error at 0.07 pm/V in an entry of d.", "The remaining notes are on the crystal's structure and ground state.", "At its size, the gap in r²SCAN+rVV10 is typically 20 to 40% too narrow, by our tests, and can be under half the real one."]}, "run_times": {"this_property": ["r²SCAN DFPT Raman tensors and χ⁽²⁾ with their ground state (8 atoms, 4×4×4 k-mesh, 7×7×7 k-mesh for the density and further k-points of its own for the field's response): 30 min on 16 vCPUs (Intel Xeon)."]}}